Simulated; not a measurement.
{"formula": "MnCo2CuN", "space_group": "P4/mmm", "property": "relaxed structure and formation energy", "method": {"name": "r²SCAN", "program": "dft", "known_error": "On magnetic metals in our tests, it missed measured formation enthalpies by 0.08 eV per atom and volumes by 2% on average. Its competing phases and elements may have used any of our builds. Put on one zero, their energies agreed within 0.13 meV per atom in nine of ten, but about one magnetic run in fifty ended in another state."}, "notes": ["A learned potential took the relaxation's first steps, and DFT finished it. No distortion of lower symmetry was looked for, except any that an order of spins or orbitals brings, so the crystal may be unstable against one.", "The hull is built from a list of measured and predicted phases of these elements, in the same method. Most of those were relaxed by a learned potential and then loosely by DFT, which in a few left the potential's cell as it was.", "In our tests the cohesive energies of 22 transition metals missed by 0.4 eV per atom on average, and a compound carries its elements' errors in proportion.", "The states at the Fermi level are averaged over about 0.1 eV.", "Our list of phases has no other structure of this formula, so none was compared.", "r²SCAN can give a metal moments that are too large, or that the real one lacks, and can choose the wrong order.", "r²SCAN puts the magnetic metals Cr, Fe and Co too low in energy beside many of their compounds, so this crystal's energy above the hull may be too high."], "structure": {"cell": {"a": 3.728, "c": 3.893}, "sites": [["Mn", "1a", 0, 0, 0], ["Co", "2e", 0, 0.5, 0.5], ["Cu", "1c", 0.5, 0.5, 0], ["N", "1b", 0, 0, 0.5]], "relaxed_in": "r²SCAN", "before_relaxation": {"source": "a calculated one from the Alexandria database", "space_group": "P4/mmm", "cell": {"a": 3.74, "c": 3.834}, "sites": [["Mn", "1a", 0, 0, 0], ["Co", "2e", 0, 0.5, 0.5], ["Cu", "1c", 0.5, 0.5, 0], ["N", "1b", 0, 0, 0.5]]}}, "values": {"formation_energy_eV_per_atom": -0.099, "energy_above_hull_meV_per_atom": 136, "cohesive_energy_eV_per_atom": 4.37, "band_gap_eV": 0.0, "states_at_fermi_level_per_eV_per_atom": 0.59, "unenhanced_sommerfeld_coefficient_mJ_per_K2_per_mol_of_atoms": 1.38, "density_g_per_cm3": 7.68, "volume_Å3_per_atom": 10.82, "magnetic_order": "ferromagnetic", "kind_of_order_is_decided_in_this_method": true, "net_moment_μB_per_formula_unit": 6.65, "dimensions_of_bonding": 3, "is_polar": false, "nearest_neighbours_Å": {"Co–N": 1.86, "Mn–N": 1.95, "Mn–Cu": 2.64}, "neighbours": {"Mn": "2 N at 1.95 Å (180° apart), 4 Cu at 2.64 Å and 8 Co at 2.69 Å", "Co": "2 N at 1.86 Å (180° apart), 4 Co at 2.64 Å, 4 Mn at 2.69 Å and 4 Cu at 2.69 Å", "Cu": "4 Mn at 2.64 Å and 8 Co at 2.69 Å [cuboctahedron]", "N": "4 Co at 1.86 Å and 2 Mn at 1.95 Å [NCo₄Mn₂ octahedron]"}, "shortest_distances_of_other_pairs_Å": {"Mn–Mn": 3.73, "Cu–Cu": 3.73}, "lowest_mixture_of_other_formulas": [{"formula": "MnN", "space_group": "Fm-3m", "share_of_atoms": 0.4, "formation_energy_eV_per_atom": -0.587, "structure_is_from": "the Materials Project"}, {"formula": "Co", "share_of_atoms": 0.4}, {"formula": "Cu", "share_of_atoms": 0.2}], "energy_above_that_mixture_meV_per_atom": 136}, "notes_on_the_results": {"notes": ["The formation energy is relative to antiferromagnetic δ-Mn (lower in r²SCAN than its usual form), ferromagnetic fcc Co (lower in r²SCAN than its usual form), fcc Cu and N₂ molecules."]}, "run_times": {"relaxation_and_ground_state": ["The learned potential PET-OMat, first guess at the structure, which DFT may not use (5 atoms): 8 s on 4 vCPUs (AMD EPYC).", "r²SCAN single point, 14 runs (spin-polarised): from 5 s (5 atoms, 600 k-points, light settings) to 31 s (10 atoms, 784 k-points) on 4 vCPUs, summing to 3.5 min.", "r²SCAN single point, 4 runs (spin-polarised): from 10 s (10 atoms, 300 k-points, light settings) to 50 s (20 atoms, 480 k-points) on 16 vCPUs (AMD EPYC), summing to 98 s.", "r²SCAN relaxation (5 atoms, 686 k-points, spin-polarised, 7 steps): 19 s on 4 vCPUs (AMD EPYC).", "r²SCAN relaxation, 6 runs (spin-polarised): from 10 s (10 atoms, 384 k-points, 8 steps) to 41 s (20 atoms, 192 k-points, 6 steps) on 16 vCPUs, summing to 2.2 min.", "r²SCAN single point with band energies (5 atoms, 1,568 k-points, bands at 354 k-points, spin-polarised): 9 s on 16 vCPUs (AMD EPYC).", "Together these used 79 vCPU-minutes."]}}